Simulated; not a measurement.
{"series": "XPS lines: Br on the dangling bonds in a stack of SiO₂ on Si(001)", "what_changes": "the site. The atom with the hole differs too, as each member says", "about": "These values are gathered from the members' own records, and the series may have further members that aren't given here. A pair of members is compared in the methods that have both. The methods disagree on it if two put it in opposite orders, each by more than any stated margin, and it's otherwise too close to tell if one is within that margin. Signs are counted likewise. A percentage is null where the mean size is within the margin. Agreement between methods doesn't show that they're right.", "quantities": [{"quantity": "the added atom's Br 3d₅/₂ binding energy from the valence edge of Si, in eV, with the defect in charge 0", "methods_and_checks": ["XPS binding energies by ΔSCF in VASP 6.6.1, with plane waves to 420 eV and PAW potentials, in the screened hybrid HSE06, the meta-GGA r²SCAN and the GGA PBEsol, each self-consistent. A binding energy is the total energy with one core electron taken from one atom, less the ground state's, with the atoms held. The valence electrons relax about the hole. The hole is spherical and has no spin, and the other core electrons are frozen, so there are no multiplets, spin–orbit splittings, satellites or widths. The structures were relaxed beforehand in our DFT code's HSE06. The runs have the one k-point (¼, ¼, ¼). The electron leaves the cell, and the hole's periodic images are removed by this study's own solution of Komsa and Pasquarello's model, with the layers' calculated optical permittivities. That leaves a lone hole at its nearest interface, with the thick layer on each side going on for ever, and with any layer of under 8.5 Å between them as it is. No layer has free carriers. The defect has the lowest form that a search found near its site, from starts that were built by rule or proposed by learned potentials. It's named as it was built, and its bonds show what it became. Only a few of the added and near atoms have a hole. Most near ones were picked for a bond to an added atom or for the largest change of their potential in our DFT code, so they aren't typical. Each charge has the spin that a search for lower electronic states found in our DFT code, and keeps it with the hole. Of the charges that stayed at the defect, those given are up to three that HSE06 has lowest as the Fermi level crosses the gap of Si, with the one at its top, and the neutral one of a bare O vacancy. None under −4 was tried, and those over +4 only for some impurities and added protons. The defect's own images are removed by that model too, with static permittivities, and its cell is lined up with the clean stack at the far atoms. Each binding energy is calculated as a difference from the same line in a gas, and put on an absolute scale by the measured Br 3d₅/₂ at 77.19 eV in HBr (as given in Jolly and Perry, Lawrence Berkeley Laboratory report LBL-2565, 1974, on an old scale that is probably about 0.2 eV low). A shift uses no measured value. The valence edge of Si is its bulk's, at the layer's middle in the clean stack, in each functional's own bands, and a crystal's includes spin–orbit coupling. Its distance from this cell's last filled level is our DFT code's, with r²SCAN's for PBEsol. A measurement from the Fermi level is higher by that level's height over the edge. Against measurements, this study's HSE06 values (r²SCAN's at metals) were off on average by 0.32 eV (28.4%) in 55 shifts of atoms at interfaces or defects (with the right sign in 50 of the 51 of 0.3 eV or more), 0.33 eV (12.1%) in 16 shifts between layers (with the right sign in 16 of the 16 of 0.3 eV or more) and 0.42 eV (42% of a typical shift of 1 eV) in 38 lines counted from another element's or from a metal's Fermi level. Our marks are 25% with nine right signs in ten for each of the first two groups, and 0.5 eV for the third. By those, the first misses. Without GeO₂'s values, whose miss led us to change Ge's PAW file, the first group was 0.29 eV (26.6%) off, and the first misses. 49 more measured values have no calculated one. A measured peak's assignment to a bonding is itself often inferred, and some were measured on another shell, as Ga's and Ge's 3d. As a test of the frozen core, HSE06's shifts between gas molecules were set against all-electron ΔSCF in PySCF: Br 3d wasn't tested. Each value is one atom's, in one small model, and atoms of one bonding differ by a few tenths of an eV in a glass. The core is frozen but for the hole."], "members": [{"member": "a dangling bond on Si, backed by three O, with Br (built at H139), 2.9 Å into the amorphous SiO₂ from interface 1: Br259, added, with bonds to one Si", "HSE06": 69.79, "r²SCAN": 70.07, "PBEsol": 70.22}, {"member": "a dangling bond on Si, backed by three Si (a model of the Pb1 centre), with Br (built at H136), at interface 2: Br259, added, with bonds to one Si", "HSE06": 68.58, "r²SCAN": 68.86, "PBEsol": 69.01}], "agreement": {"margin": 0.1, "all methods": {"on_each_member's_sign": {"agree": 2, "disagree": 0}, "on_each_pair's_order": {"agree": 1, "disagree": 0}}, "r²SCAN against HSE06": {"on_each_member's_sign": {"agree": 2, "disagree": 0}, "on_each_pair's_order": {"agree": 1, "disagree": 0}, "mean_difference": 0.28, "mean_absolute_difference_as_percent_of_the_mean_size": 0.4, "mean_absolute_difference_in_changes_between_members_as_percent_of_their_mean_size": 0.0}, "PBEsol against HSE06": {"on_each_member's_sign": {"agree": 2, "disagree": 0}, "on_each_pair's_order": {"agree": 1, "disagree": 0}, "mean_difference": 0.43, "mean_absolute_difference_as_percent_of_the_mean_size": 0.6, "mean_absolute_difference_in_changes_between_members_as_percent_of_their_mean_size": 0.0}}}, {"quantity": "the change that the defect makes in an atom's O 1s binding energy, in eV, with the defect in charge 0", "methods_and_checks": ["XPS binding energies by ΔSCF in VASP 6.6.1, with plane waves to 420 eV and PAW potentials, in the screened hybrid HSE06, the meta-GGA r²SCAN and the GGA PBEsol, each self-consistent. A binding energy is the total energy with one core electron taken from one atom, less the ground state's, with the atoms held. The valence electrons relax about the hole. The hole is spherical and has no spin, and the other core electrons are frozen, so there are no multiplets, spin–orbit splittings, satellites or widths. The structures were relaxed beforehand in our DFT code's HSE06. The runs have the one k-point (¼, ¼, ¼). The electron leaves the cell, and the hole's periodic images are removed by this study's own solution of Komsa and Pasquarello's model, with the layers' calculated optical permittivities. That leaves a lone hole at its nearest interface, with the thick layer on each side going on for ever, and with any layer of under 8.5 Å between them as it is. No layer has free carriers. The defect has the lowest form that a search found near its site, from starts that were built by rule or proposed by learned potentials. It's named as it was built, and its bonds show what it became. Only a few of the added and near atoms have a hole. Most near ones were picked for a bond to an added atom or for the largest change of their potential in our DFT code, so they aren't typical. Each charge has the spin that a search for lower electronic states found in our DFT code, and keeps it with the hole. Of the charges that stayed at the defect, those given are up to three that HSE06 has lowest as the Fermi level crosses the gap of Si, with the one at its top, and the neutral one of a bare O vacancy. None under −4 was tried, and those over +4 only for some impurities and added protons. The defect's own images are removed by that model too, with static permittivities, and its cell is lined up with the clean stack at the far atoms. Each binding energy is calculated as a difference from the same line in a gas, and put on an absolute scale by the measured O 1s at 539.9 eV in H₂O (as given in Huang, J. Chem. Theory Comput., 20, 7990, 2024). A shift uses no measured value. The valence edge of Si is its bulk's, at the layer's middle in the clean stack, in each functional's own bands, and a crystal's includes spin–orbit coupling. Its distance from this cell's last filled level is our DFT code's, with r²SCAN's for PBEsol. A measurement from the Fermi level is higher by that level's height over the edge. Against measurements, this study's HSE06 values (r²SCAN's at metals) were off on average by 0.32 eV (28.4%) in 55 shifts of atoms at interfaces or defects (with the right sign in 50 of the 51 of 0.3 eV or more), 0.33 eV (12.1%) in 16 shifts between layers (with the right sign in 16 of the 16 of 0.3 eV or more) and 0.42 eV (42% of a typical shift of 1 eV) in 38 lines counted from another element's or from a metal's Fermi level. Our marks are 25% with nine right signs in ten for each of the first two groups, and 0.5 eV for the third. By those, the first misses. Without GeO₂'s values, whose miss led us to change Ge's PAW file, the first group was 0.29 eV (26.6%) off, and the first misses. 49 more measured values have no calculated one. A measured peak's assignment to a bonding is itself often inferred, and some were measured on another shell, as Ga's and Ge's 3d. Of the shifts in the first two groups, O's 12 were 0.50 eV (32.1%) off. As a test of the frozen core, HSE06's shifts between gas molecules were set against all-electron ΔSCF in PySCF: O 1s was, on average over 15 shifts, 0.02 eV (1%) off. Each value is one atom's, in one small model, and atoms of one bonding differ by a few tenths of an eV in a glass. The core is frozen but for the hole."], "members": [{"member": "a dangling bond on Si, backed by three O, with Br (built at H139), 2.9 Å into the amorphous SiO₂ from interface 1: O176, 2.3 Å from the defect's centre, with bonds to two Si", "HSE06": 0.3, "r²SCAN": 0.29, "PBEsol": 0.28}, {"member": "a dangling bond on Si, backed by three Si (a model of the Pb1 centre), with Br (built at H136), at interface 2: O204, 3.8 Å from the defect's centre, with bonds to two Si", "HSE06": -0.15, "r²SCAN": -0.14, "PBEsol": -0.13}], "agreement": {"margin": 0.1, "all methods": {"on_each_member's_sign": {"agree": 2, "disagree": 0}, "on_each_pair's_order": {"agree": 1, "disagree": 0}}, "r²SCAN against HSE06": {"on_each_member's_sign": {"agree": 2, "disagree": 0}, "on_each_pair's_order": {"agree": 1, "disagree": 0}, "mean_difference": 0.0, "mean_absolute_difference_as_percent_of_the_mean_size": 4.4, "mean_absolute_difference_in_changes_between_members_as_percent_of_their_mean_size": 4.4}, "PBEsol against HSE06": {"on_each_member's_sign": {"agree": 2, "disagree": 0}, "on_each_pair's_order": {"agree": 1, "disagree": 0}, "mean_difference": 0.0, "mean_absolute_difference_as_percent_of_the_mean_size": 8.9, "mean_absolute_difference_in_changes_between_members_as_percent_of_their_mean_size": 8.9}}}, {"quantity": "the change that the defect makes in an atom's Si 2p binding energy, in eV, with the defect in charge 0", "methods_and_checks": ["XPS binding energies by ΔSCF in VASP 6.6.1, with plane waves to 420 eV and PAW potentials, in the screened hybrid HSE06, the meta-GGA r²SCAN and the GGA PBEsol, each self-consistent. A binding energy is the total energy with one core electron taken from one atom, less the ground state's, with the atoms held. The valence electrons relax about the hole. The hole is spherical and has no spin, and the other core electrons are frozen, so there are no multiplets, spin–orbit splittings, satellites or widths. The structures were relaxed beforehand in our DFT code's HSE06. The runs have the one k-point (¼, ¼, ¼). The electron leaves the cell, and the hole's periodic images are removed by this study's own solution of Komsa and Pasquarello's model, with the layers' calculated optical permittivities. That leaves a lone hole at its nearest interface, with the thick layer on each side going on for ever, and with any layer of under 8.5 Å between them as it is. No layer has free carriers. The defect has the lowest form that a search found near its site, from starts that were built by rule or proposed by learned potentials. It's named as it was built, and its bonds show what it became. Only a few of the added and near atoms have a hole. Most near ones were picked for a bond to an added atom or for the largest change of their potential in our DFT code, so they aren't typical. Each charge has the spin that a search for lower electronic states found in our DFT code, and keeps it with the hole. Of the charges that stayed at the defect, those given are up to three that HSE06 has lowest as the Fermi level crosses the gap of Si, with the one at its top, and the neutral one of a bare O vacancy. None under −4 was tried, and those over +4 only for some impurities and added protons. The defect's own images are removed by that model too, with static permittivities, and its cell is lined up with the clean stack at the far atoms. Each binding energy is calculated as a difference from the same line in a gas, and put on an absolute scale by the measured Si 2p at 107.3 eV in SiH₄ (as given in Ozaki, arXiv:1607.05544, 2016). A shift uses no measured value. The valence edge of Si is its bulk's, at the layer's middle in the clean stack, in each functional's own bands, and a crystal's includes spin–orbit coupling. Its distance from this cell's last filled level is our DFT code's, with r²SCAN's for PBEsol. A measurement from the Fermi level is higher by that level's height over the edge. Against measurements, this study's HSE06 values (r²SCAN's at metals) were off on average by 0.32 eV (28.4%) in 55 shifts of atoms at interfaces or defects (with the right sign in 50 of the 51 of 0.3 eV or more), 0.33 eV (12.1%) in 16 shifts between layers (with the right sign in 16 of the 16 of 0.3 eV or more) and 0.42 eV (42% of a typical shift of 1 eV) in 38 lines counted from another element's or from a metal's Fermi level. Our marks are 25% with nine right signs in ten for each of the first two groups, and 0.5 eV for the third. By those, the first misses. Without GeO₂'s values, whose miss led us to change Ge's PAW file, the first group was 0.29 eV (26.6%) off, and the first misses. 49 more measured values have no calculated one. A measured peak's assignment to a bonding is itself often inferred, and some were measured on another shell, as Ga's and Ge's 3d. Of the shifts in the first two groups, Si's 36 were 0.20 eV (10.8%) off. As a test of the frozen core, HSE06's shifts between gas molecules were set against all-electron ΔSCF in PySCF: Si 2p was, on average over 5 shifts, 0.26 eV (12%) too large. Each value is one atom's, in one small model, and atoms of one bonding differ by a few tenths of an eV in a glass. The core is frozen but for the hole."], "members": [{"member": "a dangling bond on Si, backed by three O, with Br (built at H139), 2.9 Å into the amorphous SiO₂ from interface 1: Si138, bonded to the added Br, with bonds to three O and one Br", "HSE06": 0.76, "r²SCAN": 0.75, "PBEsol": 0.69}, {"member": "a dangling bond on Si, backed by three Si (a model of the Pb1 centre), with Br (built at H136), at interface 2: Si7, bonded to the added Br, with bonds to three Si and one Br", "HSE06": 0.6, "r²SCAN": 0.57, "PBEsol": 0.55}], "agreement": {"margin": 0.1, "all methods": {"on_each_member's_sign": {"agree": 2, "disagree": 0}, "on_each_pair's_order": {"agree": 1, "disagree": 0}}, "r²SCAN against HSE06": {"on_each_member's_sign": {"agree": 2, "disagree": 0}, "on_each_pair's_order": {"agree": 1, "disagree": 0}, "mean_difference": -0.02, "mean_absolute_difference_as_percent_of_the_mean_size": 2.9, "mean_absolute_difference_in_changes_between_members_as_percent_of_their_mean_size": 12.5}, "PBEsol against HSE06": {"on_each_member's_sign": {"agree": 2, "disagree": 0}, "on_each_pair's_order": {"agree": 1, "disagree": 0}, "mean_difference": -0.06, "mean_absolute_difference_as_percent_of_the_mean_size": 8.8, "mean_absolute_difference_in_changes_between_members_as_percent_of_their_mean_size": 12.5}}}]}